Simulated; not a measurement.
{"material": "amorphous Si₉₃La₇ oxynitride with 80% N", "family": "silicate glasses and oxynitrides", "design": {"base": "Si", "second": "La", "second_percent": 7, "third": null, "third_percent": 0, "fourth": null, "fourth_percent": 0, "nitrogen": 80}, "nominal_atomic_percent": {"La": 2.91, "N": 46.72, "O": 11.68, "Si": 38.69}, "method": "One cell of this glass, which learned potentials quenched from the melt and DFT then relaxed. One cell's values scatter about the glass's. Springs kept the hot anions from pairing. So fast a quench leaves more disorder than a real glass has, and the composition may really crystallise or unmix. VASP then calculated the cells in r²SCAN+rVV10 at one k-point, without spin. A cell counts as relaxed if no force is over 0.15 eV/Å. A learned potential proposes how the ions follow a strain or a field, and directions in which it slides are pinned. That can leave one cell's modulus a fifth too high. The moduli are Voigt's averages, an upper bound. Neighbours are counted within 1.32 times the cation's usual distance to its three nearest anions, and their means are over the cations. The mean bond length averages each kind of bond's median. The formation energy is from the elements' crystals and molecules, whose runs had their own cutoff and k-meshes, with no correction. The electrons' responses are plain r²SCAN's. The spectrum is of independent electrons on a finer mesh, with the empty bands raised by HSE06's shift. Tauc's line is fitted where α is 30,000 to 200,000 per cm, and no gap is given where it ends well below the cells' lowest transitions. The index is at 633 nm, from ε∞ in a finite field, with that spectrum's dispersion.", "check_against_measurements": {"summary": "Against measurements on dense films and bulk glasses of oxides and oxynitrides, this method's mean error, and its root-mean-square error in a change, were: density 1% low and 5% (45 cases); Young's modulus 18% low and 21% (29 cases); index 1% high and 3% (34 cases); dielectric constant κ 3% low and 37% (76 cases); Tauc gap 13% low and 23% (31 cases, and 1 with no value). Over amorphous materials of all sorts, they were 1% high and 2% for 50 bond lengths, and 1% high and 13% for 53 coordination numbers. No formation energy or thermal conductivity was compared.", "properties": {"density": {"bar": "met", "least_change_taken_as_resolved": "12%"}, "Young's modulus": {"bar": "missed, with an error in a change of 21% (23% among films), against a bar of 11% and 64% for predicting no change", "least_change_taken_as_resolved": "26%"}, "refractive index": {"bar": "missed, with an error in a change of 4.1% among films, against a bar of 3.5% and 19% for predicting no change", "least_change_taken_as_resolved": "7%"}, "dielectric constant κ": {"bar": "missed, with an error in a change of 37% (45% among films), against a bar of 15% and 90% for predicting no change", "least_change_taken_as_resolved": "45%"}, "Tauc gap": {"bar": "missed, with an error in a change of 23%, against a bar of 9% and 39% for predicting no change", "least_change_taken_as_resolved": "26%"}, "mean bond length": {"bar": "missed, with an error in a change of 2.7% among films, against a bar of 2% and 22% for predicting no change", "least_change_taken_as_resolved": "4%"}, "mean coordination number": {"bar": "missed, with an error in a change of 13% (15% among films), against a bar of 10% and 69% for predicting no change", "least_change_taken_as_resolved": "17%"}}}, "atoms_in_the_cell": {"La": 3, "N": 47, "O": 12, "Si": 39}, "density_g_per_cm3": 3.327, "youngs_modulus_gpa": 220.168, "mean_coordination": 4.31, "mean_bond_length_angstrom": 1.843, "formation_energy_ev_per_atom": -1.486, "static_dielectric_constant": 8.5, "refractive_index": 1.983, "tauc_gap_ev": 4.819, "bulk_modulus_gpa": 150.032, "shear_modulus_gpa": 87.687, "electronic_dielectric_constant": 3.833, "hse06_gap_between_levels_at_gamma_ev": 4.485, "failures": [], "structure_from_the_learned_potential": {"cubic_cell_side_angstrom": 10.567, "positions_angstrom": {"La": [[10.547, 6.37, 3.961], [7.981, 9.096, 5.157], [9.656, 8.111, 10.101]], "N": [[7.533, 9.347, 9.285], [5.317, 5.131, 4.003], [2.746, 5.728, 4.982], [2.762, 5.131, 2.268], [6.673, 6.713, 6.248], [6.025, 2.356, 3.241], [1.015, 3.846, 4.187], [8.72, 4.615, 7.105], [0.974, 6.141, 0.072], [3.804, 1.17, 6.333], [10.268, 10.251, 9.244], [4.735, 3.202, 8.193], [2.112, 3.524, 6.879], [5.749, 5.295, 9.871], [10.134, 1.693, 2.958], [3.484, 7.182, 0.39], [6.526, 3.202, 5.842], [3.83, 7.657, 3.785], [0.714, 4.347, 9.039], [10.008, 2.258, 8.042], [7.302, 7.324, 0.354], [5.171, 9.273, 0.275], [1.49, 8.13, 5.488], [2.276, 1.786, 8.568], [5.082, 10.336, 2.733], [8.128, 5.262, 4.758], [2.49, 2.085, 2.8], [6.048, 0.974, 7.731], [2.665, 9.665, 1.839], [0.253, 9.879, 6.668], [9.477, 7.347, 6.158], [10.209, 9.862, 1.379], [1.214, 1.301, 5.206], [6.025, 9.299, 6.874], [0.136, 9.644, 3.776], [3.699, 3.121, 4.78], [1.442, 1.071, 0.383], [1.314, 7.477, 2.333], [3.919, 1.058, 0.424], [5.317, 7.573, 8.829], [2.902, 10.225, 4.462], [0.754, 7.244, 8.208], [7.197, 3.132, 8.744], [0.297, 3.85, 1.473], [6.943, 7.48, 3.526], [7.957, 0.011, 3.311], [8.841, 4.823, 10.03]], "O": [[6.078, 0.376, 5.065], [5.67, 3.189, 0.546], [8.444, 0.132, 7.161], [7.202, 5.384, 1.733], [3.132, 5.725, 8.818], [9.248, 7.077, 2.108], [2.775, 9.653, 9.583], [6.667, 0.997, 1.076], [4.024, 7.567, 6.546], [9.261, 2.683, 5.208], [9.451, 1.719, 0.344], [8.118, 3.147, 1.826]], "Si": [[10.465, 0.468, 0.108], [9.978, 0.42, 7.771], [6.381, 0.64, 3.497], [6.637, 2.556, 1.66], [6.625, 6.15, 4.513], [5.52, 7.699, 7.138], [5.72, 3.634, 9.548], [5.203, 0.24, 6.445], [6.348, 8.411, 9.966], [7.094, 10.239, 7.983], [2.651, 0.733, 9.797], [3.383, 2.435, 7.449], [5.26, 0.185, 1.051], [1.762, 3.662, 2.569], [8.345, 6.12, 6.366], [3.783, 5.868, 3.569], [0.371, 8.089, 6.815], [0.117, 2.338, 4.459], [2.979, 7.391, 5.335], [0.942, 9.081, 2.318], [2.14, 6.471, 1.279], [10.554, 4.735, 0.009], [8.812, 3.682, 8.557], [7.64, 6.963, 2.093], [3.496, 8.892, 0.283], [2.9, 1.435, 4.717], [2.625, 0.982, 1.58], [2.382, 4.111, 5.326], [1.489, 5.953, 8.954], [1.024, 2.943, 8.125], [9.565, 0.07, 2.871], [5.365, 3.422, 4.46], [9.634, 2.641, 1.667], [1.2, 10.014, 5.171], [8.169, 3.785, 5.647], [6.205, 2.623, 7.443], [7.269, 5.59, 0.109], [3.761, 9.347, 3.293], [4.395, 6.376, 9.625]]}}, "structure_relaxed_by_dft": {"cubic_cell_side_angstrom": 10.565, "positions_angstrom": {"La": [[0.008, 6.381, 3.962], [7.97, 9.099, 5.183], [9.658, 8.084, 10.139]], "N": [[7.536, 9.337, 9.275], [5.313, 5.137, 4.009], [2.725, 5.732, 4.966], [2.755, 5.127, 2.263], [6.687, 6.723, 6.246], [6.023, 2.359, 3.248], [1.006, 3.835, 4.186], [8.738, 4.604, 7.097], [0.978, 6.132, 0.071], [3.821, 1.196, 6.311], [10.253, 10.233, 9.247], [4.728, 3.206, 8.198], [2.104, 3.527, 6.873], [5.747, 5.299, 9.879], [10.129, 1.685, 2.958], [3.489, 7.18, 0.396], [6.513, 3.213, 5.843], [3.825, 7.658, 3.78], [0.711, 4.337, 9.038], [10.003, 2.247, 8.044], [7.298, 7.325, 0.358], [5.176, 9.273, 0.278], [1.501, 8.137, 5.498], [2.272, 1.773, 8.542], [5.076, 10.345, 2.725], [8.131, 5.257, 4.757], [2.497, 2.077, 2.801], [6.051, 0.982, 7.723], [2.663, 9.67, 1.842], [0.255, 9.875, 6.672], [9.492, 7.341, 6.15], [10.22, 9.867, 1.381], [1.205, 1.29, 5.198], [6.013, 9.298, 6.876], [0.142, 9.631, 3.779], [3.689, 3.131, 4.761], [1.442, 1.075, 0.374], [1.316, 7.485, 2.314], [3.918, 1.054, 0.41], [5.319, 7.568, 8.827], [2.906, 10.223, 4.471], [0.746, 7.245, 8.221], [7.19, 3.155, 8.741], [0.292, 3.844, 1.477], [6.953, 7.488, 3.529], [7.957, 10.56, 3.32], [8.835, 4.831, 10.027]], "O": [[6.076, 0.357, 5.055], [5.663, 3.192, 0.553], [8.439, 0.132, 7.158], [7.193, 5.387, 1.746], [3.13, 5.717, 8.826], [9.253, 7.078, 2.097], [2.776, 9.645, 9.574], [6.674, 1.002, 1.092], [4.032, 7.538, 6.541], [9.244, 2.665, 5.214], [9.444, 1.715, 0.347], [8.114, 3.156, 1.826]], "Si": [[10.463, 0.468, 0.101], [9.974, 0.408, 7.776], [6.384, 0.638, 3.49], [6.63, 2.566, 1.67], [6.626, 6.156, 4.508], [5.524, 7.694, 7.139], [5.713, 3.641, 9.549], [5.206, 0.245, 6.44], [6.349, 8.41, 9.963], [7.085, 10.241, 7.983], [2.645, 0.731, 9.783], [3.382, 2.444, 7.439], [5.263, 0.192, 1.042], [1.756, 3.659, 2.566], [8.36, 6.111, 6.356], [3.78, 5.865, 3.559], [0.376, 8.091, 6.82], [0.105, 2.332, 4.462], [2.984, 7.388, 5.331], [0.951, 9.088, 2.316], [2.141, 6.472, 1.276], [10.546, 4.731, 0.01], [8.815, 3.68, 8.556], [7.64, 6.966, 2.095], [3.503, 8.889, 0.281], [2.892, 1.437, 4.701], [2.628, 0.983, 1.571], [2.374, 4.111, 5.318], [1.486, 5.948, 8.95], [1.018, 2.938, 8.117], [9.564, 0.058, 2.874], [5.359, 3.429, 4.463], [9.625, 2.637, 1.672], [1.201, 10.009, 5.174], [8.159, 3.778, 5.645], [6.196, 2.632, 7.444], [7.268, 5.586, 0.115], [3.766, 9.351, 3.295], [4.394, 6.377, 9.629]]}}, "run_times": ["melt and quench on the learned potential PET-MAD-S 1.6 (with VASP's single points, to correct its pressure), 6 runs (96 to 103 atoms): 6,103 to 8,327 s each on 4 vCPUs (AMD EPYC).", "r²SCAN+rVV10 relaxation in VASP, 6 runs (96 to 103 atoms): 192 to 557 s each on 16 vCPUs (AMD EPYC, Intel Xeon).", "r²SCAN response to a field in VASP, 4 runs (96 to 101 atoms): 1,399 to 1,767 s each on 16 vCPUs (AMD EPYC).", "r²SCAN+rVV10 force constants in VASP, 4 runs (96 to 101 atoms): 518 to 1,109 s each on 16 vCPUs (AMD EPYC, Intel Xeon).", "r²SCAN+rVV10 elastic constants in VASP, 6 runs (96 to 103 atoms): 605 to 988 s each on 16 vCPUs (AMD EPYC, Intel Xeon).", "HSE06 levels in VASP, 4 runs (96 to 101 atoms): 96 to 189 s each on 16 vCPUs (AMD EPYC, Intel Xeon).", "r²SCAN optical spectrum in VASP, 4 runs (96 to 101 atoms): 605 to 997 s each on 16 vCPUs (AMD EPYC, Intel Xeon)."]}